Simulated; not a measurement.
{"formula": "BiSb2", "space_group": "P-3m1", "property": "Bader charges", "method": {"name": "r²SCAN+rVV10, with Bader's analysis of the density", "program": "our DFT code", "known_error": "In our tests on over 100 crystals, our DFT code's and VASP's mean charges of an element differed by 0.01 e in the median, and by about 0.3 e at most, in perchlorates, where our DFT code's match a calculation with all the electrons."}, "notes": ["Sites are numbered by element in the order of the structure's list, and are given only where an element's atoms differ by 0.05 e or more.", "A Bader charge is not an oxidation state: in a salt it's usually smaller, and in an alloy it also counts how the atoms share the space.", "Our own script averages the atoms' charges, and gives any maximum of the density on a bond between two like atoms of a non-metal or metalloid to those atoms.", "Electrons between the atoms, as in an electride, count as an atom's unless the density has a maximum there.", "The values leave out spin–orbit coupling."], "caution": "The crystal's structure or ground state is in some doubt; see the notes after the results.", "structure": {"cell": {"a": 4.391, "c": 23.262}, "sites": [["Bi", "2c", 0, 0, 0.1154], ["Bi", "2d", "1/3", "2/3", 0.4447], ["Sb", "2c", 0, 0, 0.3769], ["Sb", "2d", "1/3", "2/3", 0.2183], ["Sb", "2d", "1/3", "2/3", 0.718], ["Sb", "2d", "1/3", "2/3", 0.9526]], "relaxed_in": "r²SCAN+rVV10", "starting_structure": "a calculated one, made by putting other elements into a structure from the Materials Project or the Crystallography Open Database and relaxing it with the learned potential PET-OMat"}, "values": {"mean_charges_e": {"Bi": 0.11, "Sb": -0.05}, "charges_of_unlike_sites_e": {"Bi1": 0.14, "Bi2": 0.08, "Sb1": -0.09, "Sb2": -0.07, "Sb3": 0.02, "Sb4": -0.09}, "mean_basin_volumes_Å3": {"Bi": 33.5, "Sb": 31.8}}, "ground_state": {"method": "r²SCAN+rVV10", "program": "our DFT code", "energy_above_hull_meV_per_atom": 13, "magnetic_order": "none"}, "notes_on_the_results": {"notes": ["The remaining notes are on the crystal's structure and ground state.", "Another structure of this formula, one built by analogy with a form of Y₃Bi₂Sb, in space group Cm, lies 5 meV per atom below the crystal."]}, "run_times": {"this_property": ["Our DFT code, r²SCAN+rVV10 single point with Bader charges (12 atoms, 288 k-points): 19 s on 16 vCPUs (Intel Xeon)."]}}